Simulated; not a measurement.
{"formula": "Na3DyBi2Se6", "space_group": "C2/m", "property": "effective masses", "method": {"name": "r²SCAN+rVV10 without spin–orbit coupling or phonons, as the bare bands' conductivity masses, averaged over each edge's carriers at 300 K", "program": "Our DFT code and BoltzTraP2 26.3.1", "known_error": "Without spin–orbit coupling, masses in compounds of Tl, Pb, Bi, Po or At can be far off, and in our tests on two lead chalcogenides were about four times the measured ones or more."}, "notes": ["A carrier's mass is the harmonic mean over directions.", "The distance to the next band is the least at one k-point, among the states within 0.1 eV of the edge.", "Spin–orbit coupling on its heavy atoms can change the masses markedly.", "Real 4f levels, which are left out, can lie within the gap, and then take the place of a band edge.", "Coordinates of k are in the reciprocal axes of the conventional cell.", "The remaining notes are on the crystal's structure and ground state.", "Dy is calculated as trivalent, with its 4f electrons held in the core, so their moment and levels are left out. Its PAW file is pslibrary's, regenerated with an added f projector that was set by agreement with VASP.", "Without spin–orbit coupling, the gap in r²SCAN+rVV10 of a compound of Pb, Bi or Po can be far wider than the real one, as it is in PbTe and Bi₂Te₃.", "With spin–orbit coupling a gap in r²SCAN+rVV10 is usually too narrow, so it needn't be nearer the real one than the gap without.", "The ground state's values with spin–orbit coupling are our DFT code's without it, plus the changes that VASP finds in r²SCAN, since our DFT code can't add it with our PAW files that hold 4f electrons in the core."], "caution": "The crystal's structure or ground state is in some doubt; see the notes after the results.", "values": {"electron_mass_mₑ": 0.49, "electron_masses_by_direction_mₑ": {"along b": 0.33, "along a": 0.34, "normal to the ab plane": 9.1}, "electron_density_of_states_mass_mₑ": 1.2, "effective_density_of_conduction_states_at_300_K_per_cm3": 3.2e+19, "conduction_bottom_at": "near k = (0.01, 0, 0.27)", "distance_to_the_next_conduction_band_eV": 0.68, "hole_mass_mₑ": 0.56, "hole_masses_by_direction_mₑ": {"at 4° from a": 0.29, "along b": 0.81, "at 4° from the normal to the ab plane": 1.5}, "hole_density_of_states_mass_mₑ": 0.99, "effective_density_of_valence_states_at_300_K_per_cm3": 2.5e+19, "valence_top_at": "zone-boundary point k = (0, 1, 0)", "distance_to_the_next_valence_band_eV": 0.39}, "structure": {"cell": {"a": 7.212, "b": 12.491, "c": 7.321, "beta": 109.18}, "sites": [["Na", "2a", 0, 0, 0], ["Na", "4g", 0, 0.3278, 0], ["Dy", "2d", 0, 0.5, 0.5], ["Bi", "4h", 0, 0.166, 0.5], ["Se", "4i", 0.2534, 0, 0.7393], ["Se", "8j", 0.2424, 0.3368, 0.738]], "relaxed_in": "r²SCAN+rVV10", "starting_structure": "a calculated one from the Alexandria database"}, "ground_state": {"method": "r²SCAN+rVV10", "program": "our DFT code", "energy_above_hull_meV_per_atom": 3, "magnetic_order_without_4f_moments": "none"}, "notes_on_the_results": {"notes": ["The remaining notes are on the crystal's structure and ground state.", "The ground state's band edges weren't searched for again with spin–orbit coupling, so its gap with that may be too wide."]}, "run_times": {"this_property": ["Our DFT code, r²SCAN+rVV10 single point with band energies, 6 runs (12 atoms, 32 k-points): from 13 s (bands at 60 k-points) to 48 s (bands at 320 k-points) on 16 vCPUs (Intel Xeon), summing to 2.9 min.", "Our DFT code, r²SCAN+rVV10 single point with band energies (12 atoms, 32 k-points, bands at 1 k-point): 21 s on 4 vCPUs (Intel Xeon).", "BoltzTraP2, band interpolation and Boltzmann transport (12 atoms, 4 bands, 681 irreducible k-points): 25 s on 4 vCPUs (Intel Xeon).", "Together these used 49 vCPU-minutes."]}}